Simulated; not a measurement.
{"formula": "AuZn2Ga8", "space_group": "C2/m", "property": "optical response and colour of a metal", "method": {"name": "r²SCAN", "program": "dft", "known_error": "In our tests on 21 metals, its reflectance near 633 nm missed the measured one by 4 percentage points in the median, but by 19 to 28 in copper, TiN and AuAl₂, and in an earlier test by 38 in VN."}, "notes": ["The spectrum is that of independent particles, without local fields or spin–orbit coupling. The free electrons' damping isn't calculated, but taken as 0.1 eV. The transitions between bands are smeared by 0.1 eV, and their lifetimes, which would smooth peaks and dips, are left out.", "A reflectance is a flat surface's at normal incidence, and the colour is that of its mirror reflection in daylight. They and ε are means over polarisations. The film is free-standing and has that mean ε, and the sunlight is AM1.5G. The sphere is far smaller than the wavelength, and a value for a range is a mean over photon energy.", "The lowest plasmon is taken as the first energy at which ε₁ rises through zero with an ε₂ under 2, or under 5 if that zero is sharp. The strongest peak of energy loss can lie far higher. Over 8 eV ε₁ often grazes zero, so the plasmon can be many eV wide, and another zero could have counted. Its energy hasn't been tested against measurement."], "values": {"unscreened_plasma_energy_of_free_electrons_eV": 5.7, "least_unscreened_plasma_energy_over_polarisations_eV": 4.82, "polarisation_of_plasmon_and_onset": "in the direction in which the crystal conducts best", "lowest_plasmon_eV": 13.41, "interband_onset_eV": null, "reflectance_percent": {"450 nm": 75, "550 nm": 75, "633 nm": 75, "650 nm": 76}, "permittivity_at_633_nm": {"ε1": -24, "ε2": 34}, "interband_ε2": {"0.5 eV": 128, "0.75 eV": 90, "1 eV": 71, "1.25 eV": 54, "1.5 eV": 46, "2 eV": 32, "3 eV": 16, "5 eV": 3.4}, "plasmonic_quality_−ε1/ε2_at_633_nm": 0.71, "colour_CIELAB": {"L*": 89, "a*": 1, "b*": 0, "C*": 1}, "sunlight_absorbed_by_an_opaque_piece_percent": 24, "daylight_through_a_10_nm_film_percent": 12, "width_of_hyperbolic_range_eV": 0.0, "absorption_of_a_small_sphere_in_water_um2_per_um3": {"400 to 700 nm": 7.0, "700 to 1350 nm": 2.4}, "mean_interband_ε2_from_800_to_2500_nm": 73}, "structure": {"cell": {"a": 10.662, "b": 8.256, "c": 4.741, "beta": 101.98}, "sites": [["Au", "2a", 0, 0, 0], ["Zn", "4i", 0.1274, 0, 0.5651], ["Ga", "4i", 0.2512, 0, 0.151], ["Ga", "4i", 0.373, 0, 0.7183], ["Ga", "8j", 0.0648, 0.2872, 0.778]], "relaxed_in": "r²SCAN", "starting_structure": "a calculated one from the Alexandria database"}, "ground_state": {"method": "r²SCAN", "program": "dft", "energy_above_hull_meV_per_atom": 105, "magnetic_order": "none"}, "notes_on_the_results": {"notes": ["The free electrons' plasma energy is 5.70 eV (6.8 at 28° from c, 5.3 along b and 4.8 at 17° from a). The plasmon is given for light polarised in the direction in which the crystal conducts best. With the transitions between bands, the lowest plasmon lies at 13.41 eV, where that polarisation's ε₁ rises through zero and ε₂, with the free electrons' part, is 0.41.", "For light polarised in the direction in which the crystal conducts best, the ε₂ of the transitions between bands is already over 1 at 0.3 eV, the lowest energy that is looked at, so no onset is given. A clear window, in which it stays under 1 just above the plasmon, is looked for only where the plasmon lies under 5 eV.", "At 633 nm, by axis, ε is −43 + 28i nearly perpendicular to the ab plane, −16 + 34i along b and −14 + 40i at 4° from a. Depending on the polarisation, the reflectance runs from 70 to 85%, a contrast of 15 points.", "The absorption of a small sphere of it in water has no strong, clear peak between 0.5 and 5 eV, but rises to 80 μm² per μm³ by 5 eV. The sphere's plasmon needs ε₁ near −3.5 and a small ε₂.", "From 1.22 eV to 1.63 eV, ε₁ is negative for one polarisation and positive for another. But to count as hyperbolic it has to be larger in size than ε₂ in both, and no such range is 0.05 eV wide. Within that stretch it comes nearest at 1.44 eV, where ε is −61 + 57i perpendicular to the ab plane and 3.9 + 47i along a."]}, "run_times": {"this_property": ["r²SCAN single point with independent-particle optics (11 atoms, 320 k-points, 80-point k-mesh for the optics, 135 bands, k·p interpolation between the k-points): 33 s on 16 vCPUs (AMD EPYC)."]}}